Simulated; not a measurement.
{"series": "Al(C2H5)2(CH3O)* → Al(C2H5)(CH3O)* + C2H5*, on the clean faces of conductors", "what_changes": "the face", "about": "These values are gathered from the members' own records, and the series may have further members that aren't given here. A pair of members is compared in the methods that have both. The methods disagree on it if two put it in opposite orders, each by more than any stated margin, and it's otherwise too close to tell if one is within that margin. Signs are counted likewise. A percentage is null where the mean size is within the margin. Agreement between methods doesn't show that they're right.", "quantities": [{"quantity": "the reaction's energy, in eV", "methods_and_checks": ["Plane-wave PAW DFT. rev-vdW-DF2 made the structures and vibrations, from starts that learned potentials proposed, and r²SCAN+rVV10, optB88-vdW and RPBE are single points on those structures. optB88-vdW is close kin to rev-vdW-DF2, so their agreement shows little, and RPBE has no dispersion, so it binds large fragments too weakly. A star marks what is adsorbed. Each fragment is alone in its cell on a clean face, where a film that grows is crowded and rough. Energies are electronic, with no zero-point energy unless they say so. Against 9 binding energies of H, O and small molecules on Ru, Rh and Ir, derived from measurements, the mean absolute error was 0.33 eV (29% of the mean size) in rev-vdW-DF2, 0.49 (43%) in r²SCAN+rVV10, 0.33 (29%) in optB88-vdW and 0.29 (25%) in RPBE. In rev-vdW-DF2, all of them were too strong. RPBE's error is mostly that of NH₃ and two alkanes, which it binds too weakly or not at all. In rev-vdW-DF2, 7 differences between them of over 0.2 eV (0.61 on average) were 25% off, and 100% had the right sign. So rev-vdW-DF2 missed our pass mark (0.2 eV and 25%, with differences under 50% off and 85% right in sign). Trends between faces are barely tested. No measured case had a halogen, a precursor or a large ligand, or was on Mo or a compound. In all 26 whole reactions that were checked against tabulated enthalpies (of metal halides, carbonyls and RuO₄), all four methods put the way from the gaseous precursor to the film too far uphill, by a mean 1.6 to 1.9 eV a molecule (47% to 57% of the mean size). Their spread doesn't show this error, and how it's shared among the steps is unknown."], "members": [{"member": "Al₃Ta(110)", "rev-vdW-DF2": 0.17, "r²SCAN+rVV10": 0.28, "optB88-vdW": 0.16, "RPBE": -0.09}, {"member": "D0₂₃-ZrAl₃(110)", "rev-vdW-DF2": -0.16, "r²SCAN+rVV10": -0.09, "optB88-vdW": -0.17, "RPBE": -0.36}], "agreement": {"margin": 0.05, "all methods but RPBE": {"on_each_member's_sign": {"agree": 2, "disagree": 0}, "on_each_pair's_order": {"agree": 1, "disagree": 0}}, "all methods": {"on_each_member's_sign": {"agree": 1, "disagree": 1}, "on_each_pair's_order": {"agree": 1, "disagree": 0}}, "r²SCAN+rVV10 against rev-vdW-DF2": {"on_each_member's_sign": {"agree": 2, "disagree": 0}, "on_each_pair's_order": {"agree": 1, "disagree": 0}, "mean_difference": 0.09, "mean_absolute_difference_as_percent_of_the_mean_size": 54.5, "mean_absolute_difference_in_changes_between_members_as_percent_of_their_mean_size": 12.1}, "optB88-vdW against rev-vdW-DF2": {"on_each_member's_sign": {"agree": 2, "disagree": 0}, "on_each_pair's_order": {"agree": 1, "disagree": 0}, "mean_difference": -0.01, "mean_absolute_difference_as_percent_of_the_mean_size": 6.1, "mean_absolute_difference_in_changes_between_members_as_percent_of_their_mean_size": 0.0}, "RPBE against rev-vdW-DF2": {"on_each_member's_sign": {"agree": 1, "disagree": 1}, "on_each_pair's_order": {"agree": 1, "disagree": 0}, "mean_difference": -0.23, "mean_absolute_difference_as_percent_of_the_mean_size": 139.4, "mean_absolute_difference_in_changes_between_members_as_percent_of_their_mean_size": 18.2}}}, {"quantity": "the barrier, as the rise from the reactants to the highest of them, the top and the products, in eV", "methods_and_checks": ["Plane-wave PAW DFT. rev-vdW-DF2 made the structures and vibrations, from starts that learned potentials proposed, and r²SCAN+rVV10, optB88-vdW and RPBE are single points on those structures. optB88-vdW is close kin to rev-vdW-DF2, so their agreement shows little, and RPBE has no dispersion, so it binds large fragments too weakly. A star marks what is adsorbed. Each fragment is alone in its cell on a clean face, where a film that grows is crowded and rough. Energies are electronic, with no zero-point energy unless they say so. Against 15 barriers of small molecules on Ru, Rh, Ir and NiAl, derived from measurements (three are those of functionals that match molecular beams, one of them RPBE), the mean absolute error was 0.41 eV (46% of the mean size) in rev-vdW-DF2, 0.50 (55%) in r²SCAN+rVV10, 0.35 (39%) in optB88-vdW and 0.16 (18%) in RPBE. On average rev-vdW-DF2 put the 7 from the gas 0.56 eV (77%) too low, the 5 splittings on the surface 0.29 eV (31%) too low and the 3 recombinations 0.28 eV (22%) too high. In rev-vdW-DF2, 29 differences between them of over 0.2 eV (0.87 on average) were 58% off, and 86% had the right sign. So rev-vdW-DF2 missed our pass mark (0.2 eV and 25%, with differences under 50% off and 85% right in sign). RPBE met it. Trends between faces are barely tested. No measured case had a halogen, a precursor or a large ligand, or was on Mo or a silicide. In all 26 whole reactions that were checked against tabulated enthalpies (of metal halides, carbonyls and RuO₄), all four methods put the way from the gaseous precursor to the film too far uphill, by a mean 1.6 to 1.9 eV a molecule (47% to 57% of the mean size). Their spread doesn't show this error, and how it's shared among the steps is unknown."], "members": [{"member": "Al₃Ta(110)", "note": "On the lowest proposed path DFT found no saddle, and its products relaxed straight back to the reactants. The path may rise further, so the barrier is a lower bound for it. ", "rev-vdW-DF2": 0.17, "r²SCAN+rVV10": 0.28, "optB88-vdW": 0.16, "RPBE": 0.0}, {"member": "D0₂₃-ZrAl₃(110)", "rev-vdW-DF2": 0.06, "r²SCAN+rVV10": 0.04, "optB88-vdW": 0.07, "RPBE": 0.13}], "agreement": {"margin": 0.05, "all methods but RPBE": {"on_each_member's_sign": {"agree": 1, "disagree": 0, "too_close_to_tell": 1}, "on_each_pair's_order": {"agree": 1, "disagree": 0}}, "all methods": {"on_each_member's_sign": {"agree": 0, "disagree": 0, "too_close_to_tell": 2}, "on_each_pair's_order": {"agree": 0, "disagree": 1}}, "r²SCAN+rVV10 against rev-vdW-DF2": {"on_each_member's_sign": {"agree": 1, "disagree": 0, "too_close_to_tell": 1}, "on_each_pair's_order": {"agree": 1, "disagree": 0}, "mean_difference": 0.045, "mean_absolute_difference_as_percent_of_the_mean_size": 56.5, "mean_absolute_difference_in_changes_between_members_as_percent_of_their_mean_size": 118.2}, "optB88-vdW against rev-vdW-DF2": {"on_each_member's_sign": {"agree": 2, "disagree": 0}, "on_each_pair's_order": {"agree": 1, "disagree": 0}, "mean_difference": 0.0, "mean_absolute_difference_as_percent_of_the_mean_size": 8.7, "mean_absolute_difference_in_changes_between_members_as_percent_of_their_mean_size": 18.2}, "RPBE against rev-vdW-DF2": {"on_each_member's_sign": {"agree": 1, "disagree": 0, "too_close_to_tell": 1}, "on_each_pair's_order": {"agree": 0, "disagree": 1}, "mean_difference": -0.05, "mean_absolute_difference_as_percent_of_the_mean_size": 104.3, "mean_absolute_difference_in_changes_between_members_as_percent_of_their_mean_size": 218.2}}}]}